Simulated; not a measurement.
{"formula": "Mo2SeS3", "space_group": "P3m1", "property": "point defect", "of": {"defect": "Gd on Mo's site", "site": ["Mo", "1a", 0, 0, 0]}, "method": {"name": "HSE06 supercell at one k-point, with the atoms held where r²SCAN+rVV10 left them after a search in PBEsol, and corrected for its size, with the 4f electrons of Gd held in the core, as many as Gd³⁺ has", "program": "VASP 6.6.1, with our DFT code for the band gap and the permittivities, and pydefect 0.10.1 for the correction", "known_error": "This sort of defect wasn't checked systematically, but donors' levels deeper than 0.1 eV were 0.3 eV from measured ones on average, and anion vacancies' 0.5 eV; any level at which the 4f shell of Gd gains or loses an electron is missing, and so is any charge that needs one."}, "notes": ["The 4f electrons of Gd are held in the core, so any band edge, level or trapping that they would bring is left out.", "No charge more negative than −1 was calculated, though it may reach one, so a level may be missing. This Gd has three valence electrons fewer than the Mo that it replaces, so the defect could take electrons as far as a charge of −3, and may well have further acceptor levels. Only the nearest neighbours are listed, so longer bonds may be left out.", "A shallow level's depth isn't the hybrid's own, since the model takes its mass and permittivity from the study in r²SCAN."], "caution": "Some of these results are doubtful; see the notes after them.", "values": {"host_band_gap_eV": 1.17, "stable_charges": [0, -1], "further_charges_may_be_stable": true, "transition_levels": [{"charges": "0/-1", "above_valence_band_eV": 0.09, "below_conduction_band_eV": 1.08, "kind": "shallow acceptor"}]}, "structure": {"cell": {"a": 3.205, "c": 12.595}, "sites": [["Mo", "1a", 0, 0, 0], ["Mo", "1b", "1/3", "2/3", 0.4899], ["Se", "1a", 0, 0, 0.6252], ["S", "1a", 0, 0, 0.3682], ["S", "1b", "1/3", "2/3", 0.1228], ["S", "1b", "1/3", "2/3", 0.8773]], "relaxed_in": "r²SCAN+rVV10", "starting_structure": "a calculated one from the Materials Project"}, "ground_state": {"method": "r²SCAN+rVV10", "program": "our DFT code", "energy_above_hull_meV_per_atom": 7, "magnetic_order": "none"}, "notes_on_the_results": {"notes": ["Charges from +1 to −1 were calculated, in a supercell of 54 atoms whose images lie 9.6 Å apart. There, at one mean-value k-point, away from Γ, VASP relaxed ten defect structures with PBEsol, and then, with r²SCAN+rVV10, the best at each charge that the defect held. A relaxation stops, often at its first step in the second functional, once it is predicted to gain under 4 meV more in the first or 8 meV in the second, and that gain is counted. One that runs out of steps may have up to 50 meV left. The size correction (after Kumagai and Oba) uses a static permittivity of 6.1 to 15.4 by axis. Of two sites it is on the one that is lowest at a charge of −1, by 0.69 eV in PBEsol. Its other charges were started only there, and on another site its levels may differ.", "VASP then ran HSE06 on two of the defect's structures and on the perfect cell, with the atoms held. Those are the states that were stable in r²SCAN or might become so, and the hybrid hasn't tested any other charge. The valence-band top is the perfect cell's highest level, moved by r²SCAN's step from its k-point to the true top, and the gap of 1.2 eV is HSE06's by our DFT code.", "As the Fermi level rises through the gap, the defect's charge goes from 0 to −1. (0/−1) is shallow: no deeper state of its hole was found, and a hydrogen-like model with a calculated band mass of 0.81 free-electron masses binds it by roughly 0.087 eV. No positive state was found to be stable in the gap.", "Counting from the valence-band top, the study from r²SCAN+rVV10's energies, in the same gap, has (0/−1) shallow, about 0.087 eV from the valence-band top by a hydrogen-like model.", "At a charge of −1, it has 6 S at 2.59 to 2.62 Å, where Mo had 6 S at 2.41 Å.", "The remaining notes are on the crystal's structure and ground state.", "An estimate puts this formula's other structure higher. It rests on a stored DFT result in our DFT code's r²SCAN, shifted by a fit to the scale of our DFT code's r²SCAN+rVV10. Only the shift depends on a structure that a learned potential relaxed.", "At its size, the gap in r²SCAN+rVV10 is typically 20 to 40% too narrow, by our tests, and can be under half the real one."]}, "run_times": {"this_property": ["Our DFT code, r²SCAN single point, 2 runs (6 atoms): 5 s (98 k-points) and 9 s (432 k-points) on 4 vCPUs (Intel Xeon).", "Our DFT code, r²SCAN single point with band energies, 3 runs (6 atoms, 225 k-points): from 6 s (bands at 4 k-points) to 17 s (bands at 179 k-points) on 4 vCPUs, summing to 31 s.", "Our DFT code, HSE06 single point with band energies (6 atoms, 225 k-points, bands at 2 k-points): 55 s on 16 vCPUs (AMD EPYC).", "Our DFT code, HSE06 single point (6 atoms, 225 k-points): 40 s on 16 vCPUs (AMD EPYC).", "Our DFT code, r²SCAN DFPT Γ-point phonons, permittivity and Born charges with their ground state (6 atoms, 225 k-points, 225-point k-mesh for the density and further k-points of its own for the field's response): 19 s on 16 vCPUs (AMD EPYC).", "pydefect, finite-size charge corrections, 11 runs: 2 to 3 s each on 4 vCPUs, summing to 25 s.", "Its runs, timed or not, include those on the perfect crystal, and the semilocal search for the defect's structures."]}}